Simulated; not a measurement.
{"formula": "NaSO2", "space_group": "P2/c", "property": "spin–orbit splittings at the band edges", "method": {"name": "r²SCAN with spin–orbit coupling", "program": "dft", "known_error": "In our tests on 11 semiconductors with no atom heavier than tellurium, r²SCAN's split-off energies were typically 5% under the measured ones (in Carrier and Wei, arXiv:cond-mat/0403409), while its gaps are usually too narrow, and its spin splittings have had only one test against measurement (Sakano et al., arXiv:1205.3005)."}, "notes": ["The bands, and so the gap, were made self-consistent with spin–orbit coupling, with no atom moved.", "The crystal has an inversion, which with time reversal keeps every level twofold, so no band's spins are split.", "Coordinates of k are in the reciprocal axes of the conventional cell.", "The remaining notes are on the crystal's structure and ground state.", "The gap in r²SCAN is typically 20 to 30% too narrow, by our tests."], "structure": {"cell": {"a": 6.414, "b": 6.438, "c": 6.588, "beta": 119.54}, "sites": [["Na", "4g", 0.237, 0.1506, 0.0212], ["S", "4g", 0.3073, 0.3474, 0.5705], ["O", "4g", 0.1801, 0.1895, 0.6428], ["O", "4g", 0.3833, 0.2414, 0.413]], "relaxed_in": "r²SCAN", "starting_structure": "a measured one from the Crystallography Open Database"}, "values": {"r²SCAN_gap_without_the_coupling_eV": 2.7, "r²SCAN_gap_with_the_coupling_eV": 2.7, "valence_top_at": "zone-boundary point k = (0.5, 0.5, 0)", "conduction_bottom_at": "near k = (0.5, 0.38, 0)", "valence_spin_splitting_meV": 0, "valence_spin_splitting_coefficient_α_eV_Å": 0, "conduction_spin_splitting_meV": 0, "conduction_spin_splitting_coefficient_α_eV_Å": 0}, "ground_state": {"method": "r²SCAN", "program": "dft", "energy_above_hull_meV_per_atom": 185, "magnetic_order": "none"}, "notes_on_the_results": {"notes": ["Without the coupling, neither edge is a threefold level that lies clear of the other bands, so no split-off energy is given."]}, "run_times": {"this_property": ["r²SCAN+SOC single point with band energies (16 atoms, 36 k-points, with a search for the band edges over many further k-points): 11 s on 16 vCPUs (AMD EPYC)."]}}